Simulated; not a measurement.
{"formula": "Rb2B12H12", "space_group": "Fm-3", "property": "large polarons", "method": {"name": "r²SCAN, by Fröhlich's model and Feynman's solution of it, from the band masses, the Born charges and the vibrations at Γ", "program": "dft", "known_error": "In our tests on six simple semiconductors and halides, the electrons' coupling lay within 20% of the value that follows from measurements in five (listed by Devreese, arXiv:cond-mat/0004497) and was half of it in CuCl (whose measured phonon we took from memory), and holes, edges of d or f bands and compounds of Pb, Bi or Po weren't tested."}, "notes": ["Masses are in electron masses, at the polar phonons' energy from each band edge, and α is the Fröhlich coupling. The model leaves out short-range forces, which can trap a carrier whatever its α.", "Here k is in the reciprocal vectors of the cell that is given.", "The remaining notes are on the crystal's structure and ground state.", "The gap in r²SCAN is typically 20 to 30% too narrow, by our tests."], "values": {"electron_frohlich_coupling": 3.15, "electron_polaron_binding_meV": 58, "electron_polaron_mass_m_e": 1.1, "hole_frohlich_coupling": null, "hole_polaron_binding_meV": null, "hole_polaron_mass_m_e": null, "mean_longitudinal_polar_phonon_meV": 18}, "structure": {"cell": {"a": 10.843}, "sites": [["Rb", "8c", 0.25, 0.25, 0.25], ["B", "48h", 0, 0.0816, 0.1326], ["H", "48h", 0, 0.1384, 0.2273]], "relaxed_in": "r²SCAN", "starting_structure": "a measured one from the Crystallography Open Database"}, "ground_state": {"method": "r²SCAN", "program": "dft", "energy_above_hull_meV_per_atom": 0, "magnetic_order": "none"}, "notes_on_the_results": {"notes": ["ε∞ is 2.49 and ε₀ is 3.89, and 1/ε∞ − 1/ε₀, as a mean over directions, is 0.144. The longitudinal polar modes that screen most lie at about 15 meV.", "Electrons, at Γ: the conductivity mass is 0.55, and α uses ⟨√m⟩² = 0.55. Summed over the polar modes, α is 3.15, and with a mean phonon of 18 meV the length √(ħ/2mω) is 19.7 Å. The polaron is bound by 58.3 meV, and its mass is 1.1.", "Holes, at a point near k = (1, 0.36, 0): the conductivity mass is 5.3, and α uses ⟨√m⟩² = 5.5. Summed over the polar modes, α is 9.91, and with a mean phonon of 18 meV the length √(ħ/2mω) is 6.3 Å. The polaron is bound by 235 meV, and its mass is 680. The polaron's binding and mass are unsure, since so strongly coupled a carrier may well trap itself and hop, which a large polaron's model doesn't describe. None of these numbers for the holes counts as a value, since in r²SCAN another valley at a point near k = (0.75, 0, 0), or a flat stretch of the band, lies within 0.05 eV of their edge, and the model leaves that out."]}, "run_times": {"this_property": ["r²SCAN DFPT Γ-point phonons, permittivity and Born charges with their ground state (26 atoms, 3×3×3 k-mesh, further k-points of its own for the field's response): 29 s on 16 vCPUs (AMD EPYC).", "r²SCAN single point with band energies, 2 runs (26 atoms, 3×3×3 k-mesh): 6 s (bands at 56 k-points) and 8 s (bands at 99 k-points) on 16 vCPUs (AMD EPYC).", "r²SCAN single point with band energies, 3 runs (26 atoms, 3×3×3 k-mesh): from 5 s (bands at 1 k-point) to 7 s (bands at 7 k-points) on 4 vCPUs (AMD EPYC), summing to 19 s.", "Together these used 13 vCPU-minutes."]}}